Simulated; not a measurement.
{"formula": "Ba6O5Se", "space_group": "C2/m", "property": "electric field gradients and quadrupole couplings", "method": {"name": "r²SCAN", "program": "dft", "known_error": "In our tests on 74 crystals, 83 quadrupole couplings of various elements lay typically 10% from the measured ones, and within 25% four times in five, though small ones can be far off."}, "notes": ["The gradients are for atoms at rest. Vzz is the tensor's principal value of largest size. A coupling is the size of eQVzz/h, for the isotope's tabulated quadrupole moment Q (Stone, IAEA, INDC(NDS)-0833, 2021). A site's number counts its element's sites in the structure's order.", "The remaining notes are on the crystal's structure and ground state.", "The gap in r²SCAN is typically 20 to 30% too narrow, by our tests."], "values": {"sites": {"Ba1": {"Vzz_1e21_V_per_m2": -11.1, "asymmetry": 0.19, "isotope": "137Ba", "quadrupole_coupling_size_MHz": 63.1, "highest_NQR_line_MHz": 31.7}, "Ba2": {"Vzz_1e21_V_per_m2": -9.31, "asymmetry": 0.13, "isotope": "137Ba", "quadrupole_coupling_size_MHz": 53.1, "highest_NQR_line_MHz": 26.6}, "O1": {"Vzz_1e21_V_per_m2": -3.12, "asymmetry": 0.28, "Vzz_axis": "towards a neighbouring Ba", "isotope": "17O", "quadrupole_coupling_size_MHz": 1.93, "highest_NQR_line_MHz": 0.571}, "O2": {"Vzz_1e21_V_per_m2": 2.65, "asymmetry": 0.02, "Vzz_axis": "at 88° to its shortest bond (to Ba)", "isotope": "17O", "quadrupole_coupling_size_MHz": 1.64, "highest_NQR_line_MHz": 0.492}, "O3": {"Vzz_1e21_V_per_m2": -1.51, "asymmetry": 0.14, "Vzz_axis": "towards a neighbouring Ba", "isotope": "17O", "quadrupole_coupling_size_MHz": 0.936, "highest_NQR_line_MHz": 0.28}, "Se": {"Vzz_1e21_V_per_m2": 1.19, "asymmetry": 0.28}}}, "structure": {"cell": {"a": 7.066, "b": 12.195, "c": 7.042, "beta": 109.87}, "sites": [["Ba", "4i", 0.2431, 0, 0.792], ["Ba", "8j", 0.2172, 0.1843, 0.2508], ["O", "2a", 0, 0, 0], ["O", "4g", 0, 0.3364, 0], ["O", "4h", 0, 0.1754, 0.5], ["Se", "2d", 0, 0.5, 0.5]], "relaxed_in": "r²SCAN", "starting_structure": "a calculated one from the Alexandria database"}, "ground_state": {"method": "r²SCAN", "program": "dft", "energy_above_hull_meV_per_atom": 96, "magnetic_order": "none"}, "notes_on_the_results": {"notes": ["By Löwdin's projections, O1's p orbital along the axis of Vzz holds 1.69 electrons, and the two across it 1.65 each on average; O2's p orbital along the axis of Vzz holds 1.64 electrons, and the two across it 1.68 each on average; O3's p orbital along the axis of Vzz holds 1.68 electrons, and the two across it 1.66 each on average. These counts move charge from anions to cations, so they compare only between sites with like neighbours, and to about 0.03 electron. In our tests an imbalance of under 0.2 electron followed the gradient poorly."]}, "run_times": {"this_property": ["r²SCAN single point with electric field gradients (12 atoms, 135 k-points): 19 s on 4 vCPUs (AMD EPYC).", "r²SCAN single point (12 atoms, 135 k-points): 31 s on 4 vCPUs (AMD EPYC).", "Together these used 3.3 vCPU-minutes."]}}